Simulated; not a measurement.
{"formula": "CsNaThCl6", "space_group": "P-31c", "property": "relaxed structure and formation energy", "method": {"name": "r²SCAN+rVV10", "program": "our DFT code"}, "notes": ["A learned potential took the relaxation's first steps, and DFT finished it. No distortion of lower symmetry was looked for, except any that an order of spins or orbitals brings, so the crystal may be unstable against one.", "The values with spin–orbit coupling rest on a further run, with no atom moved. All the others leave it out. In our tests on ThN and ThTe, the coupling raised the formation energy by 0.01 eV per atom in our DFT code, but by 0.06 and 0.03 in VASP.", "The hull is built from a list of measured and predicted phases of these elements, in the same method. Most of those were relaxed by a learned potential and then loosely by DFT, which in a few left the potential's cell as it was.", "In our tests the cohesive energies of Th to Cm missed by up to 1 eV per atom.", "The formation energy is relative to bcc Cs, bcc Na, fcc Th and Cl₂ molecules.", "Our list of phases has no other structure of this formula, so none was compared.", "Thorium has no stable isotope, so this crystal is radioactive.", "The gap of a halide in r²SCAN+rVV10 is typically 25 to 35% too narrow, by our tests."], "structure": {"cell": {"a": 7.15, "c": 14.808}, "sites": [["Cs", "2b", 0, 0, 0], ["Na", "2c", "1/3", "2/3", 0.25], ["Th", "2d", "2/3", "1/3", 0.25], ["Cl", "12i", 0.0088, 0.3795, 0.645]], "relaxed_in": "r²SCAN+rVV10", "before_relaxation": {"source": "a calculated one from the Alexandria database", "space_group": "P-31c", "cell": {"a": 7.336, "c": 15.22}, "sites": [["Cs", "2b", 0, 0, 0], ["Na", "2c", "1/3", "2/3", 0.25], ["Th", "2d", "2/3", "1/3", 0.25], ["Cl", "12i", 0.0168, 0.3823, 0.6483]]}}, "values": {"formation_energy_eV_per_atom": -2.424, "energy_above_hull_meV_per_atom": 58, "cohesive_energy_eV_per_atom": 4.22, "band_gap_eV": 5.39, "gap_is_direct": true, "least_direct_gap_eV": 5.39, "density_g_per_cm3": 3.04, "volume_Å3_per_atom": 36.42, "magnetic_order": "none", "formation_energy_with_spin_orbit_eV_per_atom": -2.424, "band_gap_with_spin_orbit_eV": 5.29, "least_direct_gap_with_spin_orbit_eV": 5.29, "dimensions_of_bonding": 3, "is_polar": false, "nearest_neighbours_Å": {"Th–Cl": 2.69, "Na–Cl": 2.78, "Cs–Cl": 3.44}, "neighbours": {"Cs": "6 Cl at 3.44 Å [CsCl₆ octahedron, angles 85 to 95°]", "Na": "6 Cl at 2.78 Å [NaCl₆ octahedron, angles 80 to 97°]", "Th": "6 Cl at 2.69 Å [ThCl₆ octahedron, angles 83 to 97°]", "Cl": "1 Th at 2.69 Å, 1 Na at 2.78 Å and 1 Cs at 3.44 Å"}, "lowest_mixture_of_other_formulas": [{"formula": "Cs2ThCl6", "space_group": "Cmcm", "share_of_atoms": 0.5, "formation_energy_eV_per_atom": -2.572, "structure_is_from": "our own calculations"}, {"formula": "ThCl4", "space_group": "I4_1/a", "share_of_atoms": 0.278, "formation_energy_eV_per_atom": -2.589, "structure_is_from": "the Materials Project"}, {"formula": "NaCl", "space_group": "Fm-3m", "share_of_atoms": 0.222, "formation_energy_eV_per_atom": -2.147, "structure_is_from": "the Materials Project"}], "energy_above_that_mixture_meV_per_atom": 58}, "notes_on_the_results": {"notes": ["Through its 6 Cl, Na shares edges with 3 Th. Through its 6 Cl, Th shares edges with 3 Na. That count leaves out Cs.", "No moments survive from a start with parallel spins.", "The band gap is direct, at a point near k = (0.18, 0.18, 0.44). The conduction bands are as low at M, to within 0.01 eV. Here k is in the reciprocal axes of the conventional cell."], "on_the_method": {"known_error": "On compounds with a large volume per atom in our tests, it missed measured formation enthalpies by 0.06 eV per atom and volumes by 1.7% on average. Its competing phases and elements may have used any of our builds. Put on one zero, their energies agreed within 0.13 meV per atom in nine of ten, but about one magnetic run in fifty ended in another state."}}, "run_times": {"relaxation_and_ground_state": ["The learned potential PET-MAD, first guess at the structure, which DFT may not use (18 atoms): 13 s on 4 vCPUs (AMD EPYC).", "Our DFT code, r²SCAN+rVV10 single point (18 atoms, 32 k-points, spin-polarised): 12 s on 16 vCPUs (Intel Xeon).", "Our DFT code, r²SCAN+rVV10 single point (18 atoms, 12 k-points): 22 s on 4 vCPUs (Intel Xeon).", "Our DFT code, r²SCAN+rVV10 relaxation, 2 runs (18 atoms): 8 s (75 k-points, 2 steps) and 23 s (32 k-points, 7 steps) on 16 vCPUs (Intel Xeon).", "Our DFT code, r²SCAN+rVV10 single point with band energies, 2 runs (18 atoms, 32 k-points): 12 s (bands at 25 k-points) and 15 s (bands at 30 k-points) on 16 vCPUs (Intel Xeon).", "Our DFT code, r²SCAN+rVV10+SOC single point with band energies (18 atoms, 12 k-points, bands at 9 k-points): 27 s on 16 vCPUs (Intel Xeon).", "Together these used 28 vCPU-minutes."]}}